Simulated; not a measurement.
{"formula": "LaY7O12", "space_group": "I2_12_12_1", "property": "Seebeck coefficient against doping and temperature", "of": {"carriers": "holes"}, "method": {"name": "Boltzmann equation at a constant relaxation time, on HSE06's bands with spin–orbit coupling, as our own script fitted them to its levels and r²SCAN's", "program": "The DFT code and BoltzTraP2 26.3.1", "known_error": "In our only tests with gaps over 1 eV in r²SCAN, on three oxides and TiCoSb, whose gaps reach 2.2 eV, it fell short of all 14 measured coefficients, typically by a third."}, "notes": ["BoltzTraP2 interpolated the bands from 93 k-points that symmetry leaves distinct, and misses further points near the edges by about 2 meV.", "Each mass is that of one parabolic band with as many holes and the same conductivity or Seebeck coefficient.", "The values without an axis are for grains of all orientations side by side.", "While one sign of carrier conducts, the coefficient depends on how the relaxation time changes with energy, and not on its length. The second set of values has scattering in proportion to the density of states, which in doped crystals missed measurements by more, nearly always falling short, and sometimes had the wrong sign.", "The highest power factor is sought among the dopings of 10¹⁷ to 10²¹ per cm³ that give the coefficient the carriers' own sign, and leave the Fermi level within 0.5 eV of the gap.", "Doping only moves the Fermi level in the static crystal's bands, which is crude at 10²¹ per cm³. Phonon drag and polarons are left out, and whether the crystal can be so doped or so heated isn't calculated.", "The remaining notes are on the crystal's structure and ground state.", "The gap in r²SCAN is typically 20 to 30% too narrow, by our tests."], "values": {"net_doping_per_cm3": [1e+18, 1e+19, 1e+20, 1e+21], "seebeck_coefficient_microvolt_per_K": {"300 K": [672, 474, 276, 80], "600 K": [725, 526, 328, 130], "900 K": [768, 570, 372, 178]}, "seebeck_coefficient_with_scattering_by_density_of_states_microvolt_per_K": {"300 K": [634, 436, 241, 68], "600 K": [700, 502, 304, 106], "900 K": [737, 538, 340, 141]}, "seebeck_coefficient_by_axis_microvolt_per_K": {"a": {"300 K": [669, 471, 272, 70], "600 K": [718, 520, 321, 123], "900 K": [764, 566, 368, 175]}, "b": {"300 K": [664, 466, 269, 78], "600 K": [717, 518, 320, 120], "900 K": [755, 557, 359, 162]}, "c": {"300 K": [692, 494, 296, 94], "600 K": [746, 548, 349, 153], "900 K": [792, 593, 395, 202]}}, "conductivity_over_relaxation_time_1e18_per_ohm_m_s": {"300 K": [0.0067, 0.067, 0.66, 5.2], "600 K": [0.0046, 0.046, 0.45, 3.7], "900 K": [0.0033, 0.033, 0.32, 2.8]}, "conductivity_over_relaxation_time_by_axis_1e18_per_ohm_m_s": {"a": {"300 K": [0.006, 0.06, 0.59, 4.5], "600 K": [0.0039, 0.039, 0.38, 3.0], "900 K": [0.0027, 0.027, 0.27, 2.3]}, "b": {"300 K": [0.0098, 0.097, 0.94, 7.2], "600 K": [0.0063, 0.063, 0.62, 4.9], "900 K": [0.0043, 0.043, 0.42, 3.5]}, "c": {"300 K": [0.0044, 0.044, 0.44, 4.0], "600 K": [0.0035, 0.035, 0.35, 3.1], "900 K": [0.0028, 0.028, 0.28, 2.5]}}, "fermi_level_below_the_valence_band_top_eV": {"300 K": [-0.15, -0.09, -0.02, 0.06], "600 K": [-0.35, -0.23, -0.1, 0.04], "900 K": [-0.57, -0.39, -0.21, -0.01]}, "conductivity_mass_in_electron_masses": {"300 K": [4.2, 4.2, 4.3, 5.4], "600 K": [6.1, 6.2, 6.3, 7.7], "900 K": [8.6, 8.7, 8.8, 10]}, "seebeck_mass_in_electron_masses": {"300 K": [4.0, 4.0, 3.9, 2.8], "600 K": [3.0, 3.0, 3.0, 2.5], "900 K": [2.8, 2.8, 2.8, 2.6]}, "highest_power_factor_over_relaxation_time_1e10_W_per_m_K2_s": {"300 K": 6.3, "600 K": 7.4, "900 K": 8.7}, "doping_at_that_power_factor_per_cm3": {"300 K": 3e+20, "600 K": 5e+20, "900 K": 9e+20}, "seebeck_coefficient_at_that_power_factor_microvolt_per_K": {"300 K": 181, "600 K": 192, "900 K": 190}, "gap_of_these_bands_eV": 5.29}, "structure": {"cell": {"a": 10.697, "b": 10.707, "c": 10.721}, "sites": [["La", "4c", 0, 0.25, 0.2214], ["Y", "4a", 0.2852, 0, 0.25], ["Y", "4a", 0.7786, 0, 0.25], ["Y", "4b", 0.25, 0.214, 0], ["Y", "4b", 0.25, 0.7178, 0], ["Y", "4c", 0, 0.25, 0.7172], ["Y", "8d", 0.0025, 0.4989, 0.9955], ["O", "8d", 0.0977, 0.141, 0.869], ["O", "8d", 0.104, 0.3658, 0.3765], ["O", "8d", 0.1289, 0.4001, 0.6432], ["O", "8d", 0.1335, 0.0897, 0.134], ["O", "8d", 0.1394, 0.1305, 0.5988], ["O", "8d", 0.146, 0.3711, 0.0971]], "relaxed_in": "r²SCAN", "starting_structure": "a guess, made by putting other elements into another crystal's structure, and relaxing or resizing it with learned potentials"}, "ground_state": {"method": "r²SCAN", "program": "dft", "energy_above_hull_meV_per_atom": 13, "magnetic_order": "none"}, "notes_on_the_results": {"notes": ["The bands are r²SCAN's, corrected by a fit to HSE06's own levels at 35 k-points. Near the edges the fit misses a point that is left out of it by about 3 meV, on average.", "The bands have a gap of 5.29 eV, against a gap of 4.29 eV in r²SCAN with spin–orbit coupling. HSE06 places f bands only roughly, so these results would be unreliable if the narrow f bands of La lay near a band edge, which this calculation doesn't tell.", "Within 0.3 eV of their top, the valence bands have maxima at the zone-boundary point k = (0, 0, 1) (one valley), at a point near k = (0.71, 0.13, 0) (2 valleys, in one spin–orbit branch, 0.15 eV lower), at the zone-boundary point k = (0, 0, 1) (one valley, in one spin–orbit branch, 0.17 eV lower) and at a point near k = (0, 0.79, 0) (2 valleys, in one spin–orbit branch, 0.29 eV lower). Here k is in the reciprocal axes of the conventional cell. Valleys with a barrier of under 15 meV between them count as one. Where the coupling parts the spins, a valley that is named for a point may lie beside it."]}, "run_times": {"this_property": ["r²SCAN+SOC single point with band energies, 7 runs (40 atoms, 3×3×3 k-mesh): from 44 s (bands at 5 k-points) to 2.6 min (bands at 41 k-points) on 16 vCPUs (AMD EPYC), summing to 11 min.", "Gaussian-process model of a hybrid's correction to the bands, 3 runs: 1 to 2 s each on 4 vCPUs (Intel Xeon), summing to 5 s.", "HSE06+SOC single point with band energies, 5 runs (40 atoms, 2×2×2 k-mesh, bands at 6 k-points, light settings): 3.0 to 4.4 min each on 32 vCPUs (AMD EPYC), summing to 19 min.", "BoltzTraP2, band interpolation and Boltzmann transport (40 atoms, 68 bands, 93 irreducible k-points): 9 s on 4 vCPUs (Intel Xeon).", "BoltzTraP2, band interpolation and search for valleys (40 atoms, 68 bands, 93 irreducible k-points): 2 s on 4 vCPUs (Intel Xeon).", "Together these used 13 vCPU-hours."]}}